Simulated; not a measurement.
{"formula": "La4GeAsS2", "space_group": "P2/m", "property": "plasma frequency and Fermi velocity", "method": {"name": "r²SCAN+rVV10", "program": "The DFT code and BoltzTraP2 26.3.1", "known_error": "In our tests on 28 metals, its plasma frequencies missed the measured ones by 13% in the median and were mostly too high, most of all in the magnets Fe and FeSn, at 1.7 and 2.6 times the measured."}, "notes": ["BoltzTraP2 interpolated the bands from 1808 irreducible k-points. The sums over the Fermi surface are at 300 K, without spin–orbit coupling. The plasma frequency is Drude's, unscreened. All electrons are taken to have one mean free path λ, which isn't calculated. Correlations that make electrons heavier are left out."], "structure": {"cell": {"a": 7.372, "b": 4.301, "c": 7.45, "beta": 109.7}, "sites": [["La", "2m", 0.2494, 0, 0.7516], ["La", "2n", 0.2501, 0.5, 0.2489], ["Ge", "1a", 0, 0, 0], ["As", "1f", 0, 0.5, 0.5], ["S", "1e", 0.5, 0.5, 0], ["S", "1g", 0.5, 0, 0.5]], "relaxed_in": "r²SCAN+rVV10", "starting_structure": "a calculated one from the Alexandria database"}, "values": {"plasma_frequency_eV": 3.26, "rms_fermi_velocity_1e5_m_per_s": 6.44, "resistivity_times_mean_free_path_1e-16_ohm_m2": 29.8, "lowest_plasma_frequency_eV": 3.24, "highest_plasma_frequency_eV": 3.29, "resistivity_times_mean_free_path_along_best_axis_1e-16_ohm_m2": 29.3, "resistivity_times_mean_free_path_along_worst_axis_1e-16_ohm_m2": 30.6}, "ground_state": {"method": "r²SCAN+rVV10", "program": "dft", "energy_above_hull_meV_per_atom": 13, "magnetic_order": "none"}, "notes_on_the_results": {"notes": ["The plasma frequency is 3.29 eV at 14° from the normal to the bc plane, 3.25 at 14° from c and 3.24 along b, with a root mean square of 3.26. On their own k-mesh, these sums have 0.27 states per eV and atom at the Fermi level.", "The resistivity times λ is 29.3 × 10⁻¹⁶ Ω m² at 2° from [101], 29.5 along b and 30.6 at 3° from [10−1], with a harmonic mean of 29.8."]}, "run_times": {"this_property": ["r²SCAN+rVV10 single point with band energies, 7 runs (8 atoms, 224 k-points): from 14 s (bands at 275 k-points) to 38 s (bands at 1,808 k-points) on 16 vCPUs (AMD EPYC), summing to 2.6 min.", "BoltzTraP2, band interpolation and Boltzmann transport, 4 runs (8 atoms, 3 bands): from 3 s (100 irreducible k-points) to 15 s (1,808 irreducible k-points) on 4 vCPUs (AMD EPYC), summing to 25 s.", "Together these used 44 vCPU-minutes."]}}